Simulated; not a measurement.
{"formula": "LaSc3(BO3)4", "space_group": "R32", "property": "band gap", "method": {"name": "HSE06, without phonons or spin–orbit coupling, but for the values that name the coupling", "program": "dft"}, "notes": ["HSE06's band edges were sought on its k-mesh, at points where the ground state's bands lie at or near their edges, and where its own levels pointed to a narrower gap. So a place that symmetry doesn't fix is usually taken from those bands, and is only rough.", "Coordinates of k are in the reciprocal axes of the conventional cell."], "structure": {"cell": {"a": 9.836, "c": 7.97}, "sites": [["La", "3a", 0, 0, 0], ["Sc", "9d", 0.4513, 0, 0], ["B", "3b", 0, 0, 0.5], ["B", "9e", 0.5508, 0, 0.5], ["O", "9e", 0.1403, 0, 0.5], ["O", "9e", 0.4106, 0, 0.5], ["O", "18f", 0.0207, 0.8075, 0.1824]], "relaxed_in": "r²SCAN", "starting_structure": "a calculated one from the Materials Project"}, "values": {"band_gap_eV": 6.38, "gap_type": "indirect", "valence_top_at": "Γ", "conduction_bottom_at": "near zone-boundary point k = (1, 0, 0)", "least_direct_gap_eV": 6.48, "least_direct_gap_at": "Γ", "band_gap_with_spin_orbit_eV": 6.33}, "ground_state": {"method": "r²SCAN", "program": "dft", "energy_above_hull_meV_per_atom": 0, "band_gap_eV": 4.89, "magnetic_order": "none"}, "notes_on_the_results": {"notes": ["The gap with spin–orbit coupling is HSE06's, less the 0.05 eV that the coupling takes from the gap in r²SCAN on this structure."], "on_the_method": {"known_error": "In our tests on 19 crystals other than halides to which it gave over 6 eV, HSE06 missed the measured gap, mostly an edge of absorption, by 0.65 eV on average, and was usually too narrow."}}, "run_times": {"this_property": ["HSE06 single point with band energies (20 atoms, 3×3×3 k-mesh, bands at 2 k-points): 27 s on 16 vCPUs (AMD EPYC).", "r²SCAN+SOC single point with band energies (20 atoms, 54 k-points, with a search for the band edges): 2.7 min on 16 vCPUs (Intel Xeon).", "Together these used 50 vCPU-minutes.", "Of these, the runs added for a study of the band edges with spin–orbit coupling used 43 vCPU-minutes."]}}